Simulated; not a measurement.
{"formula": "SrAl2Sb2", "space_group": "R-3m", "property": "orbital make-up of the electronic states", "method": {"name": "r²SCAN+rVV10, with Löwdin's projections of the states", "program": "our DFT code", "known_error": "In our tests on 61 crystals, our DFT code and VASP agreed within 0.05 eV on a centre and 1 point on a share nine times in ten, but another choice of orbitals often changes a share by 10 to 60% of itself, and typically moves a centre by 0.1 eV, or by 0.3 for an early metal's d and 0.7 for a metal's p."}, "notes": ["Our DFT code projects the states on free atoms' orbitals, made orthogonal by Löwdin's method, and our own script averages over energy, so counts and shares are approximate.", "A shell's centre is the mean energy of the middle 80% of its filled states, over all its element's atoms, and its marks are the means around their 10% and 90% points. Its count includes its share of the bonds, so a formally empty shell has one too.", "Energies are from the valence-band top, and states are counted down to −17 eV. A shell may have gaps between its marks, so its centre is a mean and needn't be a level. Weight in a distant band can pull a mark far out, and the centre too.", "The shares of the highest filled and the lowest empty state are means over any states that are degenerate with them. Those within 0.3 eV can differ, since a flatter band nearby can outweigh that state.", "The rest of the states lies in shells that aren't named, such as most elements' outer s, or in no orbital, as between the atoms. Most metals' empty p shells aren't projected on, so their neighbours' counts and shares take in part of that weight.", "The empty d shell of Sr is projected on for the shares, and not for the counts.", "The d shell of Sr is wide enough to take in part of the neighbours' states, so its weight in the filled states can be too high.", "These states are calculated without spin–orbit coupling, which would split Sb 5p."], "caution": "The crystal's structure or ground state is in some doubt; see the notes after the results.", "structure": {"cell": {"a": 4.362, "c": 27.109}, "sites": [["Sr", "3a", 0, 0, 0], ["Al", "6c", 0, 0, 0.4531], ["Sb", "6c", 0, 0, 0.2523]], "relaxed_in": "r²SCAN+rVV10", "starting_structure": "a calculated one from the Alexandria database"}, "values": {"filled_shells": {"Al 3p": {"electrons_per_atom": 2.0, "centre_eV": null, "lower_mark_eV": null, "upper_mark_eV": -1.8}, "Sb 5s": {"electrons_per_atom": 1.5, "centre_eV": -10.31, "lower_mark_eV": -11.1, "upper_mark_eV": -7.1}, "Sb 5p": {"electrons_per_atom": 4.1, "centre_eV": -3.33, "lower_mark_eV": -6.0, "upper_mark_eV": -1.8}}, "shares_within_0.3_eV_of_the_valence_band_top_percent": {"Sb 5p": 61, "Al 3p": 15, "Sr 4d": 7, "Sb 5s": 2, "the rest": 16}, "shares_within_0.3_eV_of_the_conduction_band_bottom_percent": {"Sr 4d": 46, "Al 3p": 16, "Sb 5p": 14, "Sb 5s": 5, "the rest": 18}, "shares_of_the_highest_filled_state_percent": {"Sb 5p": 69, "Al 3p": 9, "Sb 5s": 2, "the rest": 20}, "shares_of_the_lowest_empty_state_percent": {"Sr 4d": 46, "Al 3p": 16, "Sb 5p": 13, "Sb 5s": 6, "the rest": 18}}, "ground_state": {"method": "r²SCAN+rVV10", "program": "our DFT code", "energy_above_hull_meV_per_atom": 36, "magnetic_order": "none"}, "notes_on_the_results": {"notes": ["Part of Al 3p lies far down, among the s bands, which pull its lower mark down to −10.4 eV, and can pull its centre too, which comes out at −4.30 eV, so neither is given as a value.", "The remaining notes are on the crystal's structure and ground state.", "In r²SCAN+rVV10, a gap as narrow as this crystal's is often half the real one, or less."]}, "run_times": {"this_property": ["Our DFT code, r²SCAN+rVV10 single point with density of states, 2 runs (5 atoms, 8×8×8 k-mesh, 15×15×15 k-mesh for the density of states): 13 s each on 16 vCPUs (AMD EPYC).", "Of these, the runs added for the analysis of the shells (methods run: r²SCAN+rVV10) used 3.5 vCPU-minutes.", "Of these, the runs added for the analysis of the band edges (methods run: r²SCAN+rVV10) used 3.5 vCPU-minutes.", "A calculation may also rest on runs that weren't added for it."]}}